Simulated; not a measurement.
{"film": "amorphous In–Ga–Zn oxide (In:Ga:Zn = 2:1:1)", "defect": "one added H", "method": "Plane-wave PAW DFT in VASP 6.6.1, with the potentials In_d, Ga_d_GW, Zn, O and H, at 450 eV, in a periodic amorphous cell of about 72 metal atoms, made self-consistent at the one k-point (¼, ¼, ¼). Each run begins with a rough one in PBEsol, which in a charged cell gives a BRMIX warning, as it starts from neutral atoms. Every run is a single point at a structure that r²SCAN relaxed in our DFT code, in a cell that a learned potential had quenched. A defect's structure is a minimum from a search about one site. It needn't be the lowest there, nor its charge the stable one. The cell has one defect for about 100 O, and a uniform background cancels any charge. Its O are matched to the perfect film's by the least movement, which also names any vacant site, and a distance from the defect is from the nearest of that site and its H. The O K edge is the absorption of X-rays by one O's 1s electron, in the dipole approximation, as the mean of three polarisations. The cell is made self-consistent, without spin, with a whole 1s electron or half of one taken from that O and from the cell, in the meta-GGA r²SCAN or LAK. With that density held, the empty levels are found at four special k-points. A line's energy is its level, plus the cost in total energy of the whole hole in the same functional, plus one constant for each method, which puts crystalline ZnO's highest peak at 537.6 eV, the median of seven published spectra, which span 1.1 eV. Lines are Gaussians, 1 eV wide at half height, and there are no vibrations or excitations of a second electron. Everything is for 528 to 548 eV. The edge is where the cross-section first reaches 0.25 Mb, the mean energy is weighted by it, and a peak is a maximum that stands out by 3% of the highest. An initial-state shift is the depth of r²SCAN's 1s level with no hole, less the mean in the perfect cell. For that, the levels of the half of the atoms that lie furthest from the defect are aligned with the perfect cell's. The O is the hydroxyl's, or at a vacancy the one within 4 Å whose level the vacancy changes most, up or down. It's compared with the O at the same site of the perfect film. A film's spectrum would be the mean over all its O. The initial-state shifts aren't corrected for the charged defect's periodic images or background. In, Ga and Zn count as bonded to O within 2.65, 2.35 and 2.5 Å, and to H within 2.45, 2.2 and 2.25, and H to O within 1.3.", "film's_making": "The film is modelled by 8 cubic, periodic and stoichiometric cells of 171 atoms, with no surface and no hydrogen of their own. A learned potential cooled each from a melt, at 10 K/ps from 1,900 to 700 K, at no pressure. r²SCAN relaxed the cells to zero pressure, though a cube keeps a shear stress of about 1 GPa, and aged them: it put a vacancy (neutral, and +2) or a proton at each O, or a hydride beside each metal atom, relaxed, undid that and relaxed again, and kept any form that was over 0.04 eV lower with no O–O or metal–metal bond. A wider search can still find lower ones. A sputtered or ALD film isn't made so, and its structure may differ.", "known_errors": "At three sites in r²SCAN with a whole hole, a 3×3×3 mesh in place of the four k-points changed the cross-section by 1% on average, and moved the edge and peaks by at most 0.1 eV, though a faint peak can come or go. No larger cell was tried, and no second code has repeated a spectrum.", "lab_check": "Six measured peaks of crystalline β-Ga₂O₃, In₂O₃ and Mg(OH)₂ were compared with our nearest ones. On the scale that we had fixed beforehand, from the highest peaks of ZnO and MgO, r²SCAN's with a whole hole were 1.0 eV off on average, or 30% of the peaks' spacing, which misses our bar of 15%. That matched different peaks of MgO, so after seeing the spectra we set the scale here on ZnO alone. On it the miss is 0.5 eV (15%) with a whole hole in either functional, which is no fresh test. Half a hole does as well on the oxides, but gives no separate first peak in the hydroxide. The heights weren't checked, and we found no measured spectrum of a film like these or of a defect.", "series": "O K edges: added H atoms in amorphous In–Ga–Zn oxide (In:Ga:Zn = 2:1:1)", "cell": {"name": "cell 3, site 80", "atoms_with_no_defect": "In36 Ga18 Zn18 O99", "side_Å": 13.0, "film's_density_g/cm³": 6.1}, "charge": "+1", "hydrogen_is": "a hydroxyl", "atoms_within_4_Å_of_the_defect_or_described_below,_by_their_numbers_in_this_cell,_xyz_in_Å": "H 171: 0.00 0.00 0.00; O 167: -0.30 0.74 0.54; O 77: 0.32 -0.24 -2.53; O 117: -2.20 -1.34 0.22; In 7: -2.57 0.69 0.31; In 23: -0.30 2.63 -0.52; In 9: -0.21 0.35 2.76; O 145: -1.90 1.54 -1.64; O 80: 2.85 -0.84 -0.70; O 130: -0.24 -1.77 2.55; O 158: 1.85 0.56 2.56; In 35: 1.58 -1.95 -2.02; O 104: 1.76 2.41 -1.52; Ga 50: -1.93 -2.09 1.89; Ga 48: 1.33 1.24 -2.96; O 83: -2.34 0.25 2.56; O 93: -0.56 -3.06 -1.59; In 24: 3.18 -0.48 1.36; Ga 53: -2.34 -2.49 -1.25; O 137: -2.06 2.94 0.68; In 1: -1.57 0.02 -3.37; O 97: 0.80 3.52 1.06; O 106: 2.42 -2.42 1.78", "O": "atom 167", "is": "a hydroxyl's O", "neighbours_(and_how_many_O_each_metal_has)": "In at 2.17 Å (6 O), In at 2.25 Å (6 O), In at 2.29 Å (6 O); H at 0.967 Å", "from_the_defect_Å": 0.97, "in_the_perfect_film": "In at 2.07 Å (6 O), In at 2.09 Å (6 O), In at 2.11 Å (6 O)", "moved_from_there_Å": 0.1, "initial-state_shift_in_r²SCAN_eV": 1.3, "of_which_the_change_from_the_perfect_film_eV": 1.89, "absorption_in_the_perfect_film": {"cross-section_in_Mb_at_every_0.5_eV_from_528_eV": {"r²SCAN, whole hole": "0.00 0.00 0.00 0.01 0.03 0.08 0.18 0.31 0.48 0.71 0.91 0.92 0.73 0.62 0.58 0.54 0.52 0.55 0.61 0.69 0.78 0.81 0.77 0.73 0.76 0.74 0.62 0.51 0.43 0.35 0.29 0.26 0.26 0.25 0.23 0.24 0.25 0.26 0.27 0.28 0.29", "r²SCAN, half a hole": "0.00 0.00 0.01 0.03 0.08 0.15 0.23 0.33 0.45 0.69 0.94 0.93 0.84 0.77 0.68 0.60 0.56 0.60 0.67 0.77 0.87 0.89 0.89 0.95 1.02 0.98 0.86 0.72 0.57 0.45 0.37 0.35 0.32 0.28 0.28 0.29 0.30 0.31 0.31 0.30 0.30", "LAK, whole hole": "0.00 0.00 0.00 0.01 0.03 0.09 0.18 0.31 0.47 0.68 0.88 0.90 0.75 0.67 0.60 0.54 0.52 0.55 0.59 0.66 0.72 0.76 0.74 0.71 0.73 0.71 0.60 0.50 0.42 0.35 0.29 0.26 0.26 0.25 0.23 0.24 0.25 0.26 0.26 0.28 0.28"}, "peaks_in_eV_(and_Mb)": {"r²SCAN, whole hole": "533.2 (0.95), 538.4 (0.81), 540.1 (0.77)", "r²SCAN, half a hole": "533.2 (0.96), 540.1 (1.03)", "LAK, whole hole": "533.3 (0.92), 538.5 (0.76)"}, "edge_eV": {"r²SCAN, whole hole": 531.27, "r²SCAN, half a hole": 531.1, "LAK, whole hole": 531.28}, "mean_energy_eV": {"r²SCAN, whole hole": 538.13, "r²SCAN, half a hole": 538.32, "LAK, whole hole": 538.11}}, "absorption_with_the_defect": {"cross-section_in_Mb_at_every_0.5_eV_from_528_eV": {"r²SCAN, whole hole": "0.00 0.00 0.00 0.00 0.00 0.00 0.00 0.00 0.01 0.03 0.10 0.25 0.50 0.87 1.21 1.39 1.39 1.08 0.73 0.58 0.58 0.65 0.77 0.89 0.91 0.84 0.75 0.66 0.60 0.61 0.58 0.46 0.38 0.33 0.32 0.33 0.32 0.33 0.36 0.38 0.37", "r²SCAN, half a hole": "0.00 0.00 0.00 0.00 0.00 0.00 0.00 0.00 0.01 0.04 0.10 0.19 0.30 0.45 0.67 0.97 1.19 1.17 0.94 0.74 0.66 0.71 0.89 1.06 1.12 1.08 0.99 0.90 0.87 0.88 0.77 0.61 0.49 0.44 0.43 0.39 0.38 0.40 0.42 0.45 0.43", "LAK, whole hole": "0.00 0.00 0.00 0.00 0.00 0.00 0.00 0.00 0.01 0.05 0.14 0.31 0.58 0.93 1.17 1.26 1.27 1.06 0.76 0.61 0.59 0.63 0.72 0.82 0.85 0.78 0.71 0.64 0.59 0.59 0.59 0.50 0.40 0.35 0.32 0.33 0.31 0.32 0.35 0.37 0.37"}, "peaks_in_eV_(and_Mb)": {"r²SCAN, whole hole": "535.7 (1.42), 539.8 (0.92)", "r²SCAN, half a hole": "536.2 (1.21), 540.0 (1.12)", "LAK, whole hole": "535.8 (1.28), 539.9 (0.85)"}, "edge_eV": {"r²SCAN, whole hole": 533.51, "r²SCAN, half a hole": 533.81, "LAK, whole hole": 533.36}, "mean_energy_eV": {"r²SCAN, whole hole": 539.32, "r²SCAN, half a hole": 540.05, "LAK, whole hole": 539.27}}, "change_from_the_perfect_film_eV": {"edge": {"r²SCAN, whole hole": 2.23, "r²SCAN, half a hole": 2.71, "LAK, whole hole": 2.08}, "mean energy": {"r²SCAN, whole hole": 1.19, "r²SCAN, half a hole": 1.72, "LAK, whole hole": 1.17}}, "run_times": ["r²SCAN ground state, with core levels and field gradients, in VASP, 2 runs (171 to 172 atoms): 593 to 623 s each on 16 vCPUs (Intel Xeon).", "r²SCAN single point with a core hole, and its absorption at that density, in VASP, 2 runs (171 to 172 atoms): 2,086 to 2,182 s each on 16 vCPUs (Intel Xeon).", "r²SCAN single point with half a core hole, and its absorption at that density, in VASP, 2 runs (171 to 172 atoms): 2,648 to 3,118 s each on 16 vCPUs (AMD EPYC).", "LAK single point with a core hole, and its absorption at that density, in VASP, 2 runs (171 to 172 atoms): 2,138 to 2,640 s each on 16 vCPUs (AMD EPYC).", "LAK ground state, with core levels and field gradients, in VASP, 2 runs (171 to 172 atoms): 622 to 775 s each on 16 vCPUs (AMD EPYC)."]}